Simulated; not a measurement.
{"formula": "Bi4O3(BO3)2", "space_group": "P2_1/c", "property": "permittivity and refractive index", "units": {}, "notes": ["The starting structure is a measured one from the Crystallography Open Database, with 60 atoms in the primitive cell.", "A method without structure_from relaxed the crystal itself. Its time sums all of its runs on this crystal, with any search of magnetic orders. A method with structure_from starts from that ground state, whose runs its time leaves out, and so does one with relaxed_again_from, which then relaxes the crystal by its own method. Runs on elements and free atoms, which many crystals share, are mostly left out too. Machines differ, so like runs' times can differ severalfold. K-points are counted before symmetry."], "notes_on_several_methods": [{"methods": ["B3LYP", "HSE06", "HSE06+D3", "HSEsol", "PBE0", "r²SCAN0", "r²SCANh"], "note": "The force constants come from a coarser k-mesh than usual, and are corrected by the change that r²SCAN shows between the two."}, {"methods": ["B3LYP", "HSE06", "HSE06+D3", "HSEsol", "PBE0", "r²SCAN0", "r²SCANh"], "note": "Those differ slightly, which adds to the error of any difference between the runs, and can by itself fail a check."}], "caution": "Some of these results are doubtful; see the notes after them.", "calculated": {"the local density approximation": [{"method": "LDA", "program": "dft", "structure_from": "LDA", "calculation": "the dielectric response", "qualified_as": {"refractive index": "of the electrons alone, at long wavelengths", "birefringence": "of the electrons alone, at long wavelengths; in size"}, "values": {"static permittivity": 30.1, "electronic permittivity": 5.59, "refractive index": 2.36, "birefringence": 0.0427}, "details": {"static permittivity": "a mean over directions, with 27.5 along a, 39.9 across it in the plane of a and b, and 23 normal to that of the calculated P2_1/c cell", "electronic permittivity": "a mean over directions, with 5.65 along a, 5.46 across it in the plane of a and b, and 5.66 normal to that of the calculated P2_1/c cell", "refractive index": "a mean over directions, with 2.38 along a, 2.34 across it in the plane of a and b, and 2.38 normal to that of the calculated P2_1/c cell"}, "vCPU_hours": 2.5, "longest_run": "LDA DFPT Γ-point phonons, permittivity and Born charges with their ground state (60 atoms, 24 k-points, further k-points of its own for the field's response): 9.6 min on 16 vCPUs (Intel Xeon)"}], "GGAs": [{"method": "BLYP", "program": "dft", "structure_from": "BLYP", "calculation": "the dielectric response", "qualified_as": {"refractive index": "of the electrons alone, at long wavelengths", "birefringence": "of the electrons alone, at long wavelengths; in size"}, "caution": "Some of these results are doubtful; see the notes after them.", "values": {"electronic permittivity": 5.25, "refractive index": 2.29, "birefringence": 0.0697}, "details": {"electronic permittivity": "a mean over directions, with 5.34 along a, 5.07 across it in the plane of a and b, and 5.33 normal to that of the calculated P2_1/c cell", "refractive index": "a mean over directions, with 2.31 along a, 2.25 across it in the plane of a and b, and 2.31 normal to that of the calculated P2_1/c cell"}, "vCPU_hours": 9.9, "longest_run": "BLYP DFPT Γ-point phonons with their ground state (60 atoms, 72 k-points): 29 min on 16 vCPUs (AMD EPYC)", "notes_on_the_results": {"notes": ["The static permittivity is too unsure to count as a result. It rests on a polar vibration so soft, at 28 cm⁻¹, that a small error in the forces would change it by more than a fifth."]}}, {"method": "PBE", "program": "dft", "structure_from": "PBE", "calculation": "the dielectric response", "qualified_as": {"refractive index": "of the electrons alone, at long wavelengths", "birefringence": "of the electrons alone, at long wavelengths; in size"}, "values": {"static permittivity": 53.5, "electronic permittivity": 5.42, "refractive index": 2.33, "birefringence": 0.0531}, "details": {"static permittivity": "a mean over directions, with 36 along a, 99.2 across it in the plane of a and b, and 25.2 normal to that of the calculated P2_1/c cell", "electronic permittivity": "a mean over directions, with 5.5 along a, 5.27 across it in the plane of a and b, and 5.49 normal to that of the calculated P2_1/c cell", "refractive index": "a mean over directions, with 2.34 along a, 2.3 across it in the plane of a and b, and 2.34 normal to that of the calculated P2_1/c cell"}, "vCPU_hours": 27, "longest_run": "PBE DFPT Γ-point phonons, permittivity and Born charges with their ground state (60 atoms, 16 k-points, 96-point k-mesh for the field's response in a reduced basis): 1.7 h on 16 vCPUs (AMD EPYC)"}, {"method": "PBEsol", "program": "dft", "structure_from": "PBEsol", "calculation": "the dielectric response", "qualified_as": {"refractive index": "of the electrons alone, at long wavelengths", "birefringence": "of the electrons alone, at long wavelengths; in size"}, "caution": "Some of these results are doubtful; see the notes after them.", "values": {"static permittivity": 34.6, "electronic permittivity": 5.58, "refractive index": 2.36, "birefringence": 0.043}, "details": {"static permittivity": "a mean over directions, with 30 along a, 50 across it in the plane of a and b, and 23.7 normal to that of the calculated P2_1/c cell", "electronic permittivity": "a mean over directions, with 5.64 along a, 5.44 across it in the plane of a and b, and 5.65 normal to that of the calculated P2_1/c cell", "refractive index": "a mean over directions, with 2.37 along a, 2.33 across it in the plane of a and b, and 2.38 normal to that of the calculated P2_1/c cell"}, "vCPU_hours": 1.6, "longest_run": "PBEsol DFPT Γ-point phonons, permittivity and Born charges with their ground state (60 atoms, 24 k-points, further k-points of its own for the field's response): 5.9 min on 16 vCPUs (AMD EPYC)", "notes_on_the_results": {"notes": ["The k-mesh may be coarse for the vibrations. It wasn't refined further, since a small error in their forces would change the static permittivity by under 4%."]}}, {"method": "revPBE", "program": "dft", "structure_from": "revPBE", "calculation": "the dielectric response", "qualified_as": {"refractive index": "of the electrons alone, at long wavelengths", "birefringence": "of the electrons alone, at long wavelengths; in size"}, "caution": "Some of these results are doubtful; see the notes after them.", "values": {"electronic permittivity": 5.18, "refractive index": 2.28, "birefringence": 0.0659}, "details": {"electronic permittivity": "a mean over directions, with 5.26 along a, 5.01 across it in the plane of a and b, and 5.26 normal to that of the calculated P2_1/c cell", "refractive index": "a mean over directions, with 2.29 along a, 2.24 across it in the plane of a and b, and 2.29 normal to that of the calculated P2_1/c cell"}, "vCPU_hours": 7.7, "longest_run": "revPBE DFPT Γ-point phonons with their ground state (60 atoms, 72 k-points): 23 min on 16 vCPUs (AMD EPYC)", "notes_on_the_results": {"notes": ["The static permittivity is too unsure to count as a result. A polar vibration, at 22 cm⁻¹, is too near zero to tell whether the crystal would distort, since for such a vibration a real frequency under 23 cm⁻¹ can't be told from an imaginary one."]}}, {"method": "RPBE", "program": "dft", "structure_from": "RPBE", "calculation": "the dielectric response", "qualified_as": {"refractive index": "of the electrons alone, at long wavelengths", "birefringence": "of the electrons alone, at long wavelengths; in size"}, "caution": "Some of these results are doubtful; see the notes after them.", "values": {"electronic permittivity": 4.85, "refractive index": 2.2, "birefringence": 0.0583}, "details": {"electronic permittivity": "a mean over directions, with 4.91 along a, 4.69 across it in the plane of a and b, and 4.94 normal to that of the calculated P2_1/c cell", "refractive index": "a mean over directions, with 2.22 along a, 2.17 across it in the plane of a and b, and 2.22 normal to that of the calculated P2_1/c cell"}, "vCPU_hours": 8.2, "longest_run": "RPBE DFPT Γ-point phonons with their ground state (60 atoms, 48 k-points): 24 min on 16 vCPUs (AMD EPYC)", "notes_on_the_results": {"notes": ["Its relaxation moved far from the starting structure, so its bonding may differ from the real crystal's.", "The static permittivity is too unsure to count as a result. It rests on a polar vibration so soft, at 23 cm⁻¹, that a small error in the forces would change it by more than a fifth."]}}], "GGAs with dispersion forces": [{"method": "PBE+D3", "program": "dft", "structure_from": "PBE+D3", "calculation": "the dielectric response", "qualified_as": {"refractive index": "of the electrons alone, at long wavelengths", "birefringence": "of the electrons alone, at long wavelengths; in size"}, "values": {"static permittivity": 35.2, "electronic permittivity": 5.52, "refractive index": 2.35, "birefringence": 0.0451}, "details": {"static permittivity": "a mean over directions, with 30.6 along a, 50.6 across it in the plane of a and b, and 24.5 normal to that of the calculated P2_1/c cell", "electronic permittivity": "a mean over directions, with 5.58 along a, 5.39 across it in the plane of a and b, and 5.6 normal to that of the calculated P2_1/c cell", "refractive index": "a mean over directions, with 2.36 along a, 2.32 across it in the plane of a and b, and 2.37 normal to that of the calculated P2_1/c cell"}, "vCPU_hours": 28, "longest_run": "PBE+D3 DFPT Γ-point phonons, permittivity and Born charges with their ground state (60 atoms, 24 k-points, 192-point k-mesh for the field's response in a reduced basis): 53 min on 32 vCPUs (Intel Xeon)"}, {"method": "revPBE+D3", "program": "dft", "structure_from": "revPBE+D3", "calculation": "the dielectric response", "qualified_as": {"refractive index": "of the electrons alone, at long wavelengths", "birefringence": "of the electrons alone, at long wavelengths; in size"}, "caution": "Some of these results are doubtful; see the notes after them.", "values": {"static permittivity": 34.5, "electronic permittivity": 5.5, "refractive index": 2.34, "birefringence": 0.045}, "details": {"static permittivity": "a mean over directions, with 30.4 along a, 48.1 across it in the plane of a and b, and 24.9 normal to that of the calculated P2_1/c cell", "electronic permittivity": "a mean over directions, with 5.55 along a, 5.37 across it in the plane of a and b, and 5.58 normal to that of the calculated P2_1/c cell", "refractive index": "a mean over directions, with 2.36 along a, 2.32 across it in the plane of a and b, and 2.36 normal to that of the calculated P2_1/c cell"}, "vCPU_hours": 1.6, "longest_run": "revPBE+D3 DFPT Γ-point phonons, permittivity and Born charges with their ground state (60 atoms, 24 k-points, further k-points of its own for the field's response): 5.9 min on 16 vCPUs (AMD EPYC)", "notes_on_the_results": {"notes": ["The k-mesh may be coarse for the vibrations. It wasn't refined further, since a small error in their forces would change the static permittivity by under 4%."]}}], "meta-GGAs": [{"method": "r²SCAN", "program": "dft", "structure_from": "r²SCAN", "calculation": "the dielectric response", "qualified_as": {"refractive index": "of the electrons alone, at long wavelengths", "birefringence": "of the electrons alone, at long wavelengths; in size"}, "values": {"static permittivity": 47.7, "electronic permittivity": 5.0, "refractive index": 2.24, "birefringence": 0.0446}, "details": {"static permittivity": "a mean over directions, with 34.1 along a, 85.4 across it in the plane of a and b, and 23.6 normal to that of the calculated P2_1/c cell", "electronic permittivity": "a mean over directions, with 5.07 along a, 4.89 across it in the plane of a and b, and 5.05 normal to that of the calculated P2_1/c cell", "refractive index": "a mean over directions, with 2.25 along a, 2.21 across it in the plane of a and b, and 2.25 normal to that of the calculated P2_1/c cell"}, "vCPU_hours": 6.6, "longest_run": "r²SCAN DFPT Γ-point phonons with their ground state (60 atoms, 54 k-points): 20 min on 16 vCPUs (AMD EPYC)"}, {"method": "r²SCAN", "program": "dft", "structure_from": "r²SCAN+rVV10", "calculation": "the dielectric response", "qualified_as": {"refractive index": "of the electrons alone, at long wavelengths", "birefringence": "of the electrons alone, at long wavelengths; in size"}, "values": {"electronic permittivity": 5.06, "refractive index": 2.25, "birefringence": 0.0391}, "details": {"electronic permittivity": "a mean over directions, with 5.12 along a, 4.95 across it in the plane of a and b, and 5.11 normal to that of the calculated P2_1/c cell", "refractive index": "a mean over directions, with 2.26 along a, 2.23 across it in the plane of a and b, and 2.26 normal to that of the calculated P2_1/c cell"}, "vCPU_hours": 4.8, "longest_run": "r²SCAN+rVV10 finite-difference Γ-point phonons with their ground state (60 atoms, 12 k-points): 17 min on 16 vCPUs (AMD EPYC)", "time_is_shared_with": ["r²SCAN+rVV10"]}, {"method": "r²SCAN", "program": "dft", "structure_from": "r²SCAN+D4", "calculation": "the dielectric response", "qualified_as": {"refractive index": "of the electrons alone, at long wavelengths", "birefringence": "of the electrons alone, at long wavelengths; in size"}, "values": {"electronic permittivity": 5.04, "refractive index": 2.24, "birefringence": 0.0407}, "details": {"electronic permittivity": "a mean over directions, with 5.1 along a, 4.93 across it in the plane of a and b, and 5.09 normal to that of the calculated P2_1/c cell", "refractive index": "a mean over directions, with 2.26 along a, 2.22 across it in the plane of a and b, and 2.26 normal to that of the calculated P2_1/c cell"}, "vCPU_hours": 5.0, "longest_run": "r²SCAN+D4 finite-difference Γ-point phonons with their ground state (60 atoms, 12 k-points): 18 min on 16 vCPUs (AMD EPYC)", "time_is_shared_with": ["r²SCAN+D4"]}, {"method": "r²SCAN+D3", "program": "dft", "structure_from": "r²SCAN+D3", "calculation": "the dielectric response", "qualified_as": {"refractive index": "of the electrons alone, at long wavelengths", "birefringence": "of the electrons alone, at long wavelengths; in size"}, "caution": "Some of these results are doubtful; see the notes after them.", "values": {"static permittivity": 38.9, "electronic permittivity": 5.05, "refractive index": 2.25, "birefringence": 0.0405}, "details": {"static permittivity": "a mean over directions, with 31.4 along a, 62 across it in the plane of a and b, and 23.2 normal to that of the calculated P2_1/c cell", "electronic permittivity": "a mean over directions, with 5.11 along a, 4.93 across it in the plane of a and b, and 5.09 normal to that of the calculated P2_1/c cell", "refractive index": "a mean over directions, with 2.26 along a, 2.22 across it in the plane of a and b, and 2.26 normal to that of the calculated P2_1/c cell"}, "vCPU_hours": 1.2, "longest_run": "r²SCAN+D3 DFPT Γ-point phonons, permittivity and Born charges with their ground state (60 atoms, 12 k-points, further k-points of its own for the field's response): 4.4 min on 16 vCPUs (AMD EPYC)", "notes_on_the_results": {"notes": ["The k-mesh may be coarse for the vibrations. It wasn't refined further, since a small error in their forces would change the static permittivity by under 4%."]}}, {"method": "r²SCAN+D4", "program": "dft", "structure_from": "r²SCAN+D4", "calculation": "the dielectric response", "values": {"static permittivity": 40.0}, "details": {"static permittivity": "a mean over directions, with 31.8 along a, 64.8 across it in the plane of a and b, and 23.2 normal to that of the calculated P2_1/c cell"}, "vCPU_hours": 5.0, "longest_run": "r²SCAN+D4 finite-difference Γ-point phonons with their ground state (60 atoms, 12 k-points): 18 min on 16 vCPUs (AMD EPYC)", "time_is_shared_with": ["r²SCAN"]}, {"method": "r²SCAN+rVV10", "program": "dft", "structure_from": "r²SCAN+rVV10", "calculation": "the dielectric response", "values": {"static permittivity": 36.5}, "details": {"static permittivity": "a mean over directions, with 30.5 along a, 56 across it in the plane of a and b, and 23 normal to that of the calculated P2_1/c cell"}, "vCPU_hours": 4.8, "longest_run": "r²SCAN+rVV10 finite-difference Γ-point phonons with their ground state (60 atoms, 12 k-points): 17 min on 16 vCPUs (AMD EPYC)", "time_is_shared_with": ["r²SCAN"]}], "hybrid functionals": [{"method": "B3LYP", "program": "dft", "structure_from": "B3LYP", "calculation": "the dielectric response", "qualified_as": {"refractive index": "of the electrons alone, at long wavelengths", "birefringence": "of the electrons alone, at long wavelengths; in size"}, "caution": "Some of these results are doubtful; see the notes after them.", "values": {"electronic permittivity": 4.56, "refractive index": 2.14, "birefringence": 0.0562}, "details": {"electronic permittivity": "a mean over directions, with 4.62 along a, 4.43 across it in the plane of a and b, and 4.63 normal to that of the calculated P2_1/c cell", "refractive index": "a mean over directions, with 2.15 along a, 2.1 across it in the plane of a and b, and 2.15 normal to that of the calculated P2_1/c cell"}, "vCPU_hours": 375, "longest_run": "B3LYP DFPT permittivity and Born charges with their ground state (60 atoms, 12 k-points): 6.1 h on 32 vCPUs (AMD EPYC)", "notes_on_the_results": {"notes": ["The static permittivity is too unsure to count as a result. A polar vibration, at 20i cm⁻¹, is too near zero to tell whether the crystal would distort, since for such a vibration a real frequency under 25 cm⁻¹ can't be told from an imaginary one."]}}, {"method": "HSE06", "program": "dft", "structure_from": "HSE06", "calculation": "the dielectric response", "qualified_as": {"refractive index": "of the electrons alone, at long wavelengths", "birefringence": "of the electrons alone, at long wavelengths; in size"}, "caution": "Some of these results are doubtful; see the notes after them.", "values": {"electronic permittivity": 4.63, "refractive index": 2.15, "birefringence": 0.0458}, "details": {"electronic permittivity": "a mean over directions, with 4.69 along a, 4.52 across it in the plane of a and b, and 4.69 normal to that of the calculated P2_1/c cell", "refractive index": "a mean over directions, with 2.17 along a, 2.13 across it in the plane of a and b, and 2.17 normal to that of the calculated P2_1/c cell"}, "vCPU_hours": 46, "longest_run": "HSE06 DFPT Γ-point phonons with their ground state (60 atoms, 8 k-points): 62 min on 32 vCPUs (AMD EPYC)", "notes_on_the_results": {"notes": ["The static permittivity is too unsure to count as a result. A polar vibration, at 19 cm⁻¹, is too near zero to tell whether the crystal would distort, since for such a vibration a real frequency under 26 cm⁻¹ can't be told from an imaginary one."]}}, {"method": "HSE06+D3", "program": "dft", "structure_from": "HSE06+D3", "calculation": "the dielectric response", "qualified_as": {"refractive index": "of the electrons alone, at long wavelengths", "birefringence": "of the electrons alone, at long wavelengths; in size"}, "caution": "Some of these results are doubtful; see the notes after them.", "values": {"static permittivity": 40.0, "electronic permittivity": 4.78, "refractive index": 2.19, "birefringence": 0.0354}, "details": {"static permittivity": "a mean over directions, with 31.4 along a, 65.8 across it in the plane of a and b, and 22.8 normal to that of the calculated P2_1/c cell", "electronic permittivity": "a mean over directions, with 4.83 along a, 4.69 across it in the plane of a and b, and 4.83 normal to that of the calculated P2_1/c cell", "refractive index": "a mean over directions, with 2.2 along a, 2.17 across it in the plane of a and b, and 2.2 normal to that of the calculated P2_1/c cell"}, "vCPU_hours": 45, "longest_run": "HSE06+D3 DFPT Γ-point phonons with their ground state (60 atoms, 8 k-points): 60 min on 32 vCPUs (AMD EPYC)"}, {"method": "HSEsol", "program": "dft", "structure_from": "HSEsol", "calculation": "the dielectric response", "qualified_as": {"refractive index": "of the electrons alone, at long wavelengths", "birefringence": "of the electrons alone, at long wavelengths; in size"}, "caution": "Some of these results are doubtful; see the notes after them.", "values": {"static permittivity": 48.4, "electronic permittivity": 4.78, "refractive index": 2.19, "birefringence": 0.0388}, "details": {"static permittivity": "a mean over directions, with 33.3 along a, 88.9 across it in the plane of a and b, and 22.9 normal to that of the calculated P2_1/c cell", "electronic permittivity": "a mean over directions, with 4.84 along a, 4.68 across it in the plane of a and b, and 4.83 normal to that of the calculated P2_1/c cell", "refractive index": "a mean over directions, with 2.2 along a, 2.16 across it in the plane of a and b, and 2.2 normal to that of the calculated P2_1/c cell"}, "vCPU_hours": 126, "longest_run": "HSEsol DFPT Γ-point phonons with their ground state (60 atoms, 8 k-points): 3.5 h on 32 vCPUs (AMD EPYC)"}, {"method": "PBE0", "program": "dft", "structure_from": "PBE0", "calculation": "the dielectric response", "qualified_as": {"refractive index": "of the electrons alone, at long wavelengths", "birefringence": "of the electrons alone, at long wavelengths; in size"}, "caution": "Some of these results are doubtful; see the notes after them.", "values": {"electronic permittivity": 4.63, "refractive index": 2.15, "birefringence": 0.0451}, "details": {"electronic permittivity": "a mean over directions, with 4.68 along a, 4.51 across it in the plane of a and b, and 4.68 normal to that of the calculated P2_1/c cell", "refractive index": "a mean over directions, with 2.16 along a, 2.12 across it in the plane of a and b, and 2.16 normal to that of the calculated P2_1/c cell"}, "vCPU_hours": 141, "longest_run": "PBE0 DFPT Γ-point phonons with their ground state (60 atoms, 8 k-points): 4.1 h on 32 vCPUs (AMD EPYC)", "notes_on_the_results": {"notes": ["The static permittivity is too unsure to count as a result. A polar vibration, at 21 cm⁻¹, is too near zero to tell whether the crystal would distort, since for such a vibration a real frequency under 26 cm⁻¹ can't be told from an imaginary one."]}}, {"method": "r²SCAN0", "program": "dft", "structure_from": "r²SCAN0", "calculation": "the dielectric response", "qualified_as": {"refractive index": "of the electrons alone, at long wavelengths", "birefringence": "of the electrons alone, at long wavelengths; in size"}, "caution": "Some of these results are doubtful; see the notes after them.", "values": {"electronic permittivity": 4.48, "refractive index": 2.12, "birefringence": 0.0424}, "details": {"electronic permittivity": "a mean over directions, with 4.53 along a, 4.38 across it in the plane of a and b, and 4.53 normal to that of the calculated P2_1/c cell", "refractive index": "a mean over directions, with 2.13 along a, 2.09 across it in the plane of a and b, and 2.13 normal to that of the calculated P2_1/c cell"}, "vCPU_hours": 176, "longest_run": "r²SCAN0 DFPT Γ-point phonons with their ground state (60 atoms, 8 k-points): 5.2 h on 32 vCPUs (AMD EPYC)", "notes_on_the_results": {"notes": ["The static permittivity is too unsure to count as a result. A polar vibration, at 25 cm⁻¹, is too near zero to tell whether the crystal would distort, since for such a vibration a real frequency under 26 cm⁻¹ can't be told from an imaginary one."]}}, {"method": "r²SCANh", "program": "dft", "structure_from": "r²SCANh", "calculation": "the dielectric response", "qualified_as": {"refractive index": "of the electrons alone, at long wavelengths", "birefringence": "of the electrons alone, at long wavelengths; in size"}, "caution": "Some of these results are doubtful; see the notes after them.", "values": {"static permittivity": 59.4, "electronic permittivity": 4.75, "refractive index": 2.18, "birefringence": 0.0432}, "details": {"static permittivity": "a mean over directions, with 36.5 along a, 118 across it in the plane of a and b, and 23.8 normal to that of the calculated P2_1/c cell", "electronic permittivity": "a mean over directions, with 4.82 along a, 4.65 across it in the plane of a and b, and 4.8 normal to that of the calculated P2_1/c cell", "refractive index": "a mean over directions, with 2.19 along a, 2.16 across it in the plane of a and b, and 2.19 normal to that of the calculated P2_1/c cell"}, "vCPU_hours": 179, "longest_run": "r²SCANh DFPT Γ-point phonons with their ground state (60 atoms, 8 k-points): 5.3 h on 32 vCPUs (AMD EPYC)"}]}, "notes_on_the_results": {"notes_on_several_methods": [{"methods": ["HSE06", "HSE06+D3", "HSEsol", "PBE0", "r²SCAN0", "r²SCANh"], "note": "The field's k-mesh was a little too coarse. So the response is corrected by two thirds of the change that r²SCAN shows from that mesh to a converged one, since HSE06's electronic permittivity changed by about that share in our tests."}]}}